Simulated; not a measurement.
{"material": "α-In₂Se₃ (fourfold side down) on α-In₂Se₃ (fourfold side up), antiparallel, at −2% biaxial strain", "series": ["α-In₂Se₃ (fourfold side down) on α-In₂Se₃ (fourfold side up), antiparallel: the biaxial strain changes"], "method": "Plane-wave PAW DFT in VASP, with static nuclei and a dipole correction, for a free-standing stack. It's relaxed in r²SCAN+rVV10 at 380 eV and 9×9 k-points, and again in each of rev-vdW-DF2, optB86b-vdW and LDA, on that method's own lattice. The lattice is the lone layer's, with the stated strain (positive is tensile). HSE06-D3(BJ) gives single points on the r²SCAN+rVV10 structures, at 350 eV and 6×6 k-points. Levels are generalised Kohn–Sham ones, on the mesh and the lines of symmetry, or for HSE06 on its mesh and at the main method's edges and valleys. Spin–orbit coupling is left out unless it's named, and starts with spin were tried in r²SCAN+rVV10. Each layer's type of structure is assumed, and it may never have been made in that form. The whole upper layer is shifted along the cell's long diagonal, and at each shift only its mean place in the plane is held. Each stacking keeps its symmetry, which in the hollows is threefold. Barriers and stresses are read from a Fourier series through those energies and slopes. Real bilayers switch by moving their walls, so the barrier gives no coercive field. The FFT grids are set by hand, so that compared runs share them, and VASP warns wherever one is under its accurate size.", "definitions": "In the eclipsed stacking the facing anions lie over each other, and the hollow ones are a third and two thirds of the cell's long diagonal from it. A stacking's letters are its planes' sites from the bottom, with capitals for the anions and a space between layers. Two layers are parallel if the sites run the same way from the first plane of each to its second. The binding energy is against the layers alone on the same lattice, per area of one interface, and a spacing is between the facing planes of atoms. The potential's step is the electrostatic potential in the vacuum above less that below, and so is positive where the dipole points up. An electron's vacuum level is that much higher below than above. The polarisation is the dipole per area, which is ε₀ times the step. The moved electrons are those that cross the middle of a gap as the layers are put together.", "known_errors": ["Against measurements, r²SCAN+rVV10's mean absolute error, as a share of their mean, is 16% for the steps of BN's and four dichalcogenides' parallel stacks of 2 to 6 layers (chiefly Wang et al., arXiv:2108.07659, and Cao et al., arXiv:2407.20303; 14 values, mostly too low; 18% in changes between like cases, with 13 of 16 the right way; mark met); 2.8% for a BN bilayer's steps up to 1.7 GPa (arXiv:2609.30491; 5 values, mostly too high; 13% in changes between like cases, with 10 of 10 the right way; mark met); 6% for the splittings at K between the layers of WSe₂ (2 values; 36% in changes between like cases, with 1 of 1 the right way; mark met); 7% for bilayers' shear modes (10 values, mostly too low; 29% in changes between like cases, with 4 of 4 the right way; mark met); 6% for their breathing modes (7 values, mostly too low; 48% in changes between like cases, with 5 of 5 the right way; mark met); 51% for a shear wall's width in WS₂ (Weston et al., arXiv:1911.12664, who don't define it; 1 value, too high; mark missed); 0.3% for hexagonal layers' lattice constants, against their bulk crystals' (11 values, mostly too high; 2.2% in changes between like cases, with 53 of 53 the right way; mark met); 1.6% for the distances between layers' middles, against their bulk crystals' (13 values, mostly too high; 3.4% in changes between like cases, with 67 of 67 the right way; mark met). The marks are our own, and were set beforehand.", "Barriers and binding energies weren't checked against measurements. In an early sample of these bilayers, the bridge's energy differs from the RPA's by 6% (40 cases, and 30% at worst) in r²SCAN+rVV10, and by 77% (40 cases, mostly above, and 124% at worst) in HSE06-D3(BJ). Neither the RPA nor HSE06-D3(BJ) has its own spacings, on which that energy depends steeply.", "The LDA has no long-range dispersion. Its binding energies in an early sample of bilayers differ from r²SCAN+rVV10's by 34% (144 cases, mostly below, and 50% at worst).", "In an early sample, Quantum ESPRESSO differs from VASP by 7% (47 cases, mostly below, and at worst −9.9 against +1.9 mV) in the step, and 11% (56 cases, mostly below, and 18% at worst) in the bridge's energy. Each such percentage is the sum of the differences' sizes over the sum of the values'. A later case can differ by more than the sample's worst.", "A Janus layer's own step differs between the codes through Quantum ESPRESSO's potentials, which were made for PBE. In one MoSSe layer its step is 11% under VASP's with PseudoDojo's and 5% over with SG15's, while harder potentials move VASP's by under 2%.", "Band edges and gaps weren't checked against measurements. These methods' gaps, HSE06's included, are usually under a free layer's quasiparticle gap.", "Sliding needn't be the easiest way out of a hollow, since a layer of this type can also change into its β form. "], "doubts": ["Some of these results are doubtful; see the notes after them."], "layers_from_the_bottom": [{"layer": "α-In₂Se₃ (fourfold side up)", "structure": "of α-In₂Se₃'s type", "r²SCAN+rVV10": {"own_lattice_constant_A": 4.028, "strain_percent": -2.0, "size_of_its_own_step_V": 1.393}}, {"layer": "α-In₂Se₃ (fourfold side down)", "structure": "of α-In₂Se₃'s type", "r²SCAN+rVV10": {"own_lattice_constant_A": 4.028, "strain_percent": -2.0, "size_of_its_own_step_V": 1.393}}], "symmetry": "The two hollow stackings are each other's mirror images, with the same energy and opposite dipoles. So only the first is listed, and the bridge and the eclipsed stacking have no vertical dipole.", "lattice_constant_A": {"r²SCAN+rVV10": 3.947, "rev-vdW-DF2": 3.976, "optB86b-vdW": 3.966, "LDA": 3.902}, "binding_energy_in_the_lower_hollow_meV_per_A2": {"r²SCAN+rVV10": 15.3, "LDA": 9.82}, "stackings": {"first hollow": {"sites": "AcBbA BcCaB", "spacing_A": {"r²SCAN+rVV10": 3.171, "rev-vdW-DF2": 3.08, "optB86b-vdW": 3.077, "LDA": 2.932}, "potential's_step_mV": {"r²SCAN+rVV10": -6.0, "rev-vdW-DF2": -15.3, "optB86b-vdW": -15.3, "LDA": -19.6, "HSE06-D3(BJ)": -5.2}, "upward_force_left_on_the_upper_layer_eV_per_A_per_cell": {"HSE06-D3(BJ)": -0.093}, "electrons_moved_up_1e12_per_cm2": {"r²SCAN+rVV10": [0.38]}, "rise_of_the_mean_potential_at_the_atoms_between_the_layers_mV": {"r²SCAN+rVV10": -6.6, "rev-vdW-DF2": -15.8, "rev-vdW-DF2 with spin–orbit coupling": -15.7, "optB86b-vdW": -15.4, "LDA": -21.3, "HSE06": -5.4}, "shear_mode_of_rigid_layers_per_cm": {"r²SCAN+rVV10": 11.1, "optB86b-vdW": 11.3, "LDA": 12.2}, "breathing_mode_of_rigid_layers_per_cm": {"r²SCAN+rVV10": 20.7, "rev-vdW-DF2": 20.5, "optB86b-vdW": 20.7, "LDA": 22.0}, "gap_eV": {"r²SCAN+rVV10": 0.957, "rev-vdW-DF2": 0.465, "optB86b-vdW": 0.496, "LDA": 0.477, "HSE06": 1.319}, "valence_and_conduction_edges_against_the_vacuum_above_eV": {"r²SCAN+rVV10": [-6.565, -5.609], "rev-vdW-DF2": [-6.346, -5.881], "optB86b-vdW": [-6.303, -5.807], "LDA": [-6.329, -5.852], "HSE06": [-6.814, -5.495]}, "their_places": {"r²SCAN+rVV10": ["0.22 of the way from Γ to M, with 3% and 97% on the layers from the bottom", "Γ, with 49% and 51% on the layers from the bottom"], "rev-vdW-DF2 with spin–orbit coupling": ["Γ, with 0% and 100% on the layers from the bottom", "Γ, with 49% and 51% on the layers from the bottom"], "HSE06": ["0.22 of the way from Γ to M, with 4% and 96% on the layers from the bottom", "Γ, with 49% and 51% on the layers from the bottom"]}}, "bridge": {"sites": "midway between the hollows", "energy_over_the_first_hollow_meV_per_cell": {"r²SCAN+rVV10": 17.34, "LDA": 18.49, "HSE06-D3(BJ)": 26.97}, "spacing_A": {"r²SCAN+rVV10": 3.297, "LDA": 3.078}, "upward_force_left_on_the_upper_layer_eV_per_A_per_cell": {"HSE06-D3(BJ)": -0.094}}, "eclipsed": {"sites": "AcBbA AbBcA", "energy_over_the_first_hollow_meV_per_cell": {"r²SCAN+rVV10": 82.18, "LDA": 75.3, "HSE06-D3(BJ)": 132.31}, "spacing_A": {"r²SCAN+rVV10": 3.887, "rev-vdW-DF2": 3.786, "optB86b-vdW": 3.779, "LDA": 3.732}, "upward_force_left_on_the_upper_layer_eV_per_A_per_cell": {"HSE06-D3(BJ)": -0.087}}}, "sliding_between_the_hollows": {"change_in_the_step_from_the_first_to_the_second_mV": {"r²SCAN+rVV10": 11.9, "rev-vdW-DF2": 30.5, "optB86b-vdW": 30.6, "LDA": 39.3, "HSE06-D3(BJ)": 10.3}, "half_the_change_in_polarisation_pC_per_m": {"r²SCAN+rVV10": 0.053, "rev-vdW-DF2": 0.135, "optB86b-vdW": 0.136, "LDA": 0.174, "HSE06-D3(BJ)": 0.046}, "methods_agree_on_that_change's_sign": "yes", "barrier_from_the_lower_hollow_meV_per_cell": {"r²SCAN+rVV10": 17.34, "LDA": 18.49}, "barrier_from_the_lower_hollow_meV_per_A2": {"r²SCAN+rVV10": 1.285, "LDA": 1.403}, "largest_shear_stress_out_of_the_lower_hollow_MPa": {"r²SCAN+rVV10": 284.0, "LDA": 317.0}}, "lone_wall_between_opposite_domains": {"model": "These are worked out from each method's sliding curve and the layer's stiffness, by the continuum Frenkel–Kontorova model of two flat sheets that share the strain, and not from a cell with a wall in it. A shear wall runs along the slip, and a tensile one across it. The width is the slip over its steepest gradient.", "layer's_C11_and_C12_N_per_m": {"r²SCAN+rVV10": [85.7, 37.2], "rev-vdW-DF2": [74.1, 32.2], "optB86b-vdW": [74.8, 33.3], "LDA": [81.7, 34.3]}, "shear_wall's_energy_eV_per_nm": {"r²SCAN+rVV10": 0.637, "optB86b-vdW": 0.597, "LDA": 0.664}, "shear_wall's_width_nm": {"r²SCAN+rVV10": 3.91, "optB86b-vdW": 3.56, "LDA": 3.66}, "tensile_wall's_energy_eV_per_nm": {"r²SCAN+rVV10": 1.197, "optB86b-vdW": 1.132, "LDA": 1.232}, "tensile_wall's_width_nm": {"r²SCAN+rVV10": 7.35, "optB86b-vdW": 6.76, "LDA": 6.79}}, "r²SCAN+rVV10_along_the_long_diagonal": {"shift_from_the_eclipsed_stacking_A": [0.0, 2.279, 2.849, 3.418], "energy_meV_per_cell": [82.18, 0.0, 8.54, 17.34], "spacing_A": [3.887, 3.171, 3.216, 3.297], "potential's_step_mV": [0.0, -6.0, -4.0, 0.0]}, "r²SCAN+rVV10_structure_in_the_first_hollow": {"cell_A": [[3.4183, -1.9736, 0.0], [3.4183, 1.9736, 0.0], [0.0, 0.0, 31.0]], "fractional_positions": {"Se": "0.0000 0.0000 0.2277; 0.3333 0.3333 0.3264; 0.0000 0.0000 0.4489; 0.3333 0.3333 0.5512; 0.6667 0.6667 0.6736; 0.3333 0.3333 0.7723", "In": "0.6667 0.6667 0.2713; 0.3333 0.3333 0.4072; 0.6667 0.6667 0.5927; 0.0000 0.0000 0.7287"}}, "notes_on_the_results": {"doubts": ["A layer's own planes slip into another stacking at these shifts from the eclipsed one, with these energies a cell over the first hollow: in r²SCAN+rVV10 at 1.1 Å (−44 meV); in rev-vdW-DF2 at 1.1 Å (−64 meV); in optB86b-vdW at 1.1 Å (−78 meV); in LDA at 1.1 Å (−82 meV). Holding its mean place shears it, which can set that off. Those points are left out below, and where one lies between the hollows no barrier, stress or wall is given. In the hollows the layers may keep their form only by symmetry."]}, "run_times": ["r²SCAN+rVV10 relaxation in VASP, 4 runs (5 atoms): 115 to 255 s each on 8 vCPUs (AMD EPYC, Intel Xeon).", "r²SCAN+rVV10 relaxation in VASP, 11 runs (5 to 10 atoms): 464 to 2,786 s each on 16 vCPUs (AMD EPYC).", "r²SCAN+rVV10 single point and bands in VASP (10 atoms): 271 s on 16 vCPUs (Intel Xeon).", "r²SCAN+rVV10 single points in VASP (10 atoms): 813 s on 16 vCPUs (AMD EPYC).", "rev-vdW-DF2 relaxation in VASP, 7 runs (5 to 10 atoms): 92 to 869 s each on 8 vCPUs (AMD EPYC).", "rev-vdW-DF2 relaxation in VASP, 3 runs (10 atoms): 481 to 1,724 s each on 16 vCPUs (AMD EPYC).", "rev-vdW-DF2 single point and bands in VASP (10 atoms): 159 s on 16 vCPUs (Intel Xeon).", "rev-vdW-DF2 single point and bands with spin–orbit coupling in VASP (10 atoms): 612 s on 32 vCPUs (AMD EPYC).", "rev-vdW-DF2 single points in VASP (10 atoms): 409 s on 8 vCPUs (AMD EPYC).", "optB86b-vdW relaxation in VASP, 7 runs (5 to 10 atoms): 72 to 551 s each on 8 vCPUs (AMD EPYC).", "optB86b-vdW relaxation in VASP, 4 runs (10 atoms): 483 to 1,855 s each on 16 vCPUs (AMD EPYC).", "optB86b-vdW single point and bands in VASP (10 atoms): 211 s on 16 vCPUs (AMD EPYC).", "optB86b-vdW single points in VASP (10 atoms): 346 s on 8 vCPUs (AMD EPYC).", "LDA relaxation in VASP, 7 runs (5 to 10 atoms): 52 to 421 s each on 8 vCPUs (AMD EPYC, Intel Xeon).", "LDA relaxation in VASP, 3 runs (10 atoms): 297 to 1,560 s each on 16 vCPUs (AMD EPYC).", "LDA single point and bands in VASP (10 atoms): 167 s on 16 vCPUs (AMD EPYC).", "LDA single points in VASP (10 atoms): 506 s on 8 vCPUs (AMD EPYC).", "HSE06-D3(BJ) single point in VASP, 3 runs (10 atoms): 952 to 2,216 s each on 32 vCPUs (AMD EPYC).", "r²SCAN+rVV10 single points with spin in VASP (10 atoms): 947 s on 16 vCPUs (AMD EPYC).", "r²SCAN+rVV10 single points of the layers, together and alone, in VASP (10 atoms): 408 s on 16 vCPUs (AMD EPYC)."]}